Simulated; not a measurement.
{"formula": "CaRhGe", "space_group": "P4/nmm", "property": "relaxed structure and formation energy", "method": {"name": "r²SCAN", "program": "dft", "known_error": "On alloys and other crystals with few anions or none in our tests, it missed measured formation enthalpies by 0.05 eV per atom and volumes by 1.5% on average. Its competing phases and elements may have used any of our builds. Put on one zero, their energies agreed within 0.13 meV per atom in nine of ten, but about one magnetic run in fifty ended in another state."}, "notes": ["A learned potential took the relaxation's first steps, and DFT finished it. No distortion of lower symmetry was looked for, except any that an order of spins or orbitals brings, so the crystal may be unstable against one.", "The hull is built from a list of measured and predicted phases of these elements, in the same method. Most of those were relaxed by a learned potential and then loosely by DFT, which in a few left the potential's cell as it was.", "In our tests the cohesive energies of 22 transition metals missed by 0.4 eV per atom on average, and a compound carries its elements' errors in proportion.", "The states at the Fermi level are averaged over about 0.1 eV.", "The formation energy is relative to fcc Ca, fcc Rh and diamond Ge.", "Our list of phases has no other structure of this formula, so none was compared."], "structure": {"origin_choice": 2, "cell": {"a": 4.186, "c": 6.908}, "sites": [["Ca", "2c", 0.25, 0.25, 0.3234], ["Rh", "2a", 0.75, 0.25, 0], ["Ge", "2c", 0.25, 0.25, 0.8013]], "relaxed_in": "r²SCAN", "before_relaxation": {"source": "a calculated one from the Open Quantum Materials Database", "space_group": "P4/nmm", "origin_choice": 2, "cell": {"a": 4.214, "c": 6.954}, "sites": [["Ca", "2c", 0.25, 0.25, 0.3249], ["Rh", "2a", 0.75, 0.25, 0], ["Ge", "2c", 0.25, 0.25, 0.7994]]}}, "values": {"formation_energy_eV_per_atom": -0.817, "energy_above_hull_meV_per_atom": 13, "cohesive_energy_eV_per_atom": 4.62, "band_gap_eV": 0.0, "states_at_fermi_level_per_eV_per_atom": 0.48, "unenhanced_sommerfeld_coefficient_mJ_per_K2_per_mol_of_atoms": 1.14, "density_g_per_cm3": 5.91, "volume_Å3_per_atom": 20.18, "magnetic_order": "none", "dimensions_of_bonding": 3, "is_polar": false, "nearest_neighbours_Å": {"Rh–Ge": 2.5, "Ca–Rh": 3.06}, "neighbours": {"Ca": "4 Rh at 3.06 Å, 6 Ge (4 at 3.08, 1 at 3.30 and 1 at 3.61 Å) and 4 Ca at 3.84 Å", "Rh": "4 Ge at 2.50 Å, 4 Rh at 2.96 Å and 4 Ca at 3.06 Å", "Ge": "4 Rh at 2.50 Å and 5 Ca (4 at 3.08 and 1 at 3.30 Å) [1 more Ca at 3.61 Å]"}, "lowest_mixture_of_other_formulas": [{"formula": "Ca3Rh2Ge2", "space_group": "Pbcm", "share_of_atoms": 0.583, "formation_energy_eV_per_atom": -0.805, "structure_is_from": "Alexandria"}, {"formula": "CaRh2Ge2", "space_group": "I4/mmm", "share_of_atoms": 0.417, "formation_energy_eV_per_atom": -0.867, "structure_is_from": "the Materials Project"}], "energy_above_that_mixture_meV_per_atom": 13}, "notes_on_the_results": {"notes": ["The relaxed crystal is itself among the listed phases, one from OQMD.", "No lower state came from starting with parallel or opposed spins."]}, "run_times": {"relaxation_and_ground_state": ["The learned potential PET-MAD, first guess at the structure, which DFT may not use (6 atoms): 14 s on 4 vCPUs (AMD EPYC).", "r²SCAN single point, 11 runs: from 6 s (6 atoms, 294 k-points, light settings) to 23 s (12 atoms, 147 k-points, spin-polarised, light settings) on 4 vCPUs (AMD EPYC), summing to 2.4 min.", "r²SCAN single point (12 atoms, 144 k-points, spin-polarised, light settings): 10 s on 16 vCPUs (AMD EPYC).", "r²SCAN relaxation (6 atoms, 300 k-points, 6 steps): 15 s on 4 vCPUs (AMD EPYC).", "r²SCAN single point with band energies (6 atoms, 384 k-points, bands at 186 k-points): 12 s on 4 vCPUs (AMD EPYC).", "Together these used 15 vCPU-minutes."]}}